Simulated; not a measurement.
{"step": "H in the O vacancy + H on a nearby anion → the vacancy + H₂, in a cell of charge +2, on a path that also includes another move of the atoms", "site": "a vacancy of O", "place": "6.6 Å into the amorphous InGaZnO₄ from interface 1, amorphous InGaZnO₄ under amorphous SiO₂", "stack": "amorphous SiO₂ on amorphous InGaZnO₄ (model 2)", "model": "The clean cell has 245 atoms and is 11.0 × 11.0 Å in the plane. It repeats 14 Å of amorphous InGaZnO₄ and 13 Å of amorphous SiO₂, with no vacuum. The periodic stack has 14 Å of amorphous InGaZnO₄ and 13 Å of amorphous SiO₂, with two abrupt interfaces and no hydrogen. Both glasses were melted and quenched together, with walls to keep their cations from mixing, on the learned potential NEP89, and then annealed on the learned potential PET-MAD, while a restraint kept the layers from polarising along the normal. This one was chosen from 8 that r²SCAN relaxed, by their energies, gaps, built-in fields and odd coordinations. r²SCAN aged it by keeping whichever of 280 local disturbances lowered it, and relaxed its atoms and its period at a fixed area. It is one model of many possible local structures.", "method": "Plane-wave PAW DFT in our DFT code, with waves that fade out about a cutoff of 510 eV and end at 561, the one k-point (¼, ¼, ¼) and 0.01 eV of Gaussian smearing. A model of springs sketched routes for this step, with its possible partners and the sides from which they meet. A learned potential followed those, and proposed 4 routes. The meta-GGA r²SCAN took a single point at each one's top, and relaxed the ends of each, with all atoms free in a fixed lattice. It ran a climbing-image nudged elastic band of five inner images on 2 of them, and the one with about the lowest top is given, with a preference for the named bonds and for low ends. The screened hybrid HSE06 then relaxed that route's ends and band again. The values in the double range-separated hybrid HISS are single points on HSE06's structures. A charge's periodic images are removed by this study's own solution of Komsa and Pasquarello's model for layered dielectrics. A band edge is the bulk's in the same functional, lined up by the potential in its layer. Every functional's start, top and end were solved with a search for lower electronic states. This is one step at one site of one model, and another mechanism can be lower. The energies have no vibrations, tunnelling or temperature.", "known_errors": "Against 10 measured activation energies of H₂'s reaction with dangling bonds and of the H's loss, with zero-point terms, HSE06 was 0.35 eV off on average (16% of their size). That missed our marks, but beat predicting no change between like cases. The others' mean misses were: HISS 0.36 eV (17%), r²SCAN 0.39 eV (18%). At the Si and Ge of a channel, its barriers counted from H₂ in the gas were on average 0.33 eV too low (21%), and its energies to free an H atom 0.48 eV too high (18%). Some of the measured barriers count from H₂ dissolved in the oxide, which could move that first error by 0.1 eV (6%) either way. Those are all in Si, SiGe, SiC or SiO₂, and no other material's, passivant's or step's energy was checked. In 162 cases drawn at random, a wider search from another seed found a top over 0.1 eV lower in r²SCAN for 11, by up to 1.05 eV (65% of its barrier). In 124 cases, VASP's r²SCAN barrier on the same structures differed by 0.01 eV on average (0.9%).", "notes": ["In HSE06 and r²SCAN the end lies under 0.03 eV below the top, and so is hardly a minimum.", "In r²SCAN another route's start, with the reactants placed otherwise, lies 0.42 eV under this one's, so the barrier from there is that much higher."], "conventions": "The reaction energy is the end's less the start's. Each is this route's own local minimum, with the reactants or the products side by side, and their lowest form can lie well under it. Atoms keep their numbers in the clean stack, but for added ones and the site's own H, which follow those, and z runs across the layers. Each near atom is given in one periodic image, so a bond may cross the cell's edge. An IAO charge is an atom's charge in our DFT code's intrinsic atomic orbitals. This thin cell's gap is wider than the bulk's, so it can hold a carrier on atoms that it would leave in a thick layer.", "bonds_in_HSE06": {"broken": ["Ga1–O215", "Ga4–H246", "Ga11–H246", "In30–O111", "In30–O212", "O80–H247"], "formed": ["In27–O63", "In30–O191", "In30–O215", "H246–H247"]}, "reaction_energy_eV": {"HSE06": 1.46, "HISS": 1.61, "r²SCAN": 1.29}, "paths": {"HSE06": {"distance_along_it_angstrom": [0.0, 1.2, 2.46, 3.46, 4.57, 5.79, 6.17], "uncorrected_energy_eV": [0.0, 0.93, 0.86, 0.89, 1.06, 1.44, 1.43], "lengths_angstrom": {"Ga1–O215": [1.85, 1.88, 1.89, 1.89, 1.89, 2.64, 3.01], "Ga1–H246": [3.47, 2.94, 2.6, 2.61, 2.71, 2.59, 2.44], "Ga4–H246": [1.81, 2.39, 2.23, 2.25, 2.47, 2.45, 2.4], "Ga11–H246": [1.75, 2.11, 3.1, 3.26, 3.19, 3.17, 3.21], "In25–H246": [3.01, 3.0, 3.11, 3.02, 2.55, 2.52, 2.5], "In27–O63": [2.82, 2.9, 2.91, 2.89, 2.64, 2.46, 2.46], "In30–O111": [2.16, 2.17, 2.16, 2.16, 2.51, 3.41, 3.36], "In30–O191": [3.04, 2.94, 3.0, 3.03, 2.41, 2.3, 2.31], "In30–O212": [2.33, 2.35, 2.35, 2.36, 2.62, 3.44, 3.4], "In30–O215": [4.13, 4.03, 4.05, 4.05, 3.58, 2.19, 2.14], "O80–H247": [0.96, 1.64, 2.21, 2.59, 2.81, 2.87, 2.89], "H246–H247": [1.97, 0.8, 0.75, 0.75, 0.75, 0.75, 0.76]}}, "r²SCAN": {"distance_along_it_angstrom": [0.0, 1.04, 2.26, 3.16, 4.28, 5.43, 5.8], "uncorrected_energy_eV": [0.0, 0.89, 0.82, 0.85, 0.98, 1.28, 1.27], "lengths_angstrom": {"Ga1–O215": [1.85, 1.87, 1.89, 1.89, 1.9, 2.66, 3.01], "Ga1–H246": [3.5, 2.99, 2.64, 2.68, 2.73, 2.58, 2.44], "Ga4–H246": [1.78, 2.35, 2.22, 2.22, 2.44, 2.42, 2.37], "Ga11–H246": [1.75, 2.04, 2.89, 2.96, 3.17, 3.19, 3.26], "In25–H246": [2.99, 2.92, 3.2, 2.96, 2.58, 2.56, 2.54], "In27–O63": [2.77, 2.83, 2.88, 2.87, 2.64, 2.46, 2.47], "In30–O111": [2.19, 2.21, 2.19, 2.19, 2.55, 3.35, 3.3], "In30–O191": [2.86, 2.74, 2.85, 2.86, 2.36, 2.28, 2.29], "In30–O212": [2.34, 2.35, 2.35, 2.36, 2.66, 3.42, 3.39], "In30–O215": [4.04, 3.95, 3.98, 3.97, 3.46, 2.19, 2.14], "O80–H247": [0.97, 1.46, 2.19, 2.48, 2.79, 2.87, 2.9], "H246–H247": [1.95, 0.87, 0.76, 0.75, 0.75, 0.75, 0.76]}}}, "hydrogen's_vibrations_in_r²SCAN": {"moving_atoms_with_all_others_held": ["H246", "H247"], "harmonic_modes_per_cm": {"start": [649, 839, 865, 910, 1424, 3602], "top": [226, 431, 540, 572, 663, 4170], "end": [225, 451, 579, 613, 726, 4105]}, "note": "The top's unstable mode needs atoms that are held here, so it isn't among these, and the top's zero-point term keeps a mode too many.", "zero_point_energy_to_add_eV": {"barrier": {"H": -0.105, "D": -0.074}, "reverse_barrier": {"H": -0.006, "D": -0.004}, "reaction_energy": {"H": -0.099, "D": -0.07}}}, "electrons_in_HSE06": {"gap of amorphous InGaZnO₄, eV": 2.62, "start": {"iao_charges": {"H246": -0.21, "H247": 0.39, "Ga1": 0.97, "Ga4": 0.99, "Ga11": 0.97, "In25": 1.22, "O80": -0.67}}, "top": {"iao_charges": {"H246": -0.02, "H247": 0.1, "Ga1": 0.95, "Ga4": 1.06, "Ga11": 1.08, "In25": 1.22, "O80": -0.78}}, "end": {"iao_charges": {"H246": -0.03, "H247": 0.12, "Ga1": 0.97, "Ga4": 1.06, "Ga11": 1.08, "In25": 1.22, "O80": -0.78}}}, "ends_in_HSE06": {"start": [{"atom": "H246", "bonds_angstrom": {"Ga11": 1.745, "Ga4": 1.806}, "bond_angles_degrees": [135.3]}, {"atom": "H247", "bonds_angstrom": {"O80": 0.962}}, {"atom": "Ga1", "bonds_angstrom": {"O88": 1.77, "O214": 1.815, "O215": 1.848, "O80": 1.883}, "bond_angles_degrees": [95.8, 96.5, 105.4, 112.8, 117.2, 129.2]}, {"atom": "Ga4", "bonds_angstrom": {"H246": 1.806, "O245": 1.839, "O208": 1.9, "O187": 1.912, "O239": 1.981}}, {"atom": "Ga11", "bonds_angstrom": {"H246": 1.745, "O77": 1.82, "O191": 1.849, "O212": 2.013, "O119": 2.091}}, {"atom": "In25", "bonds_angstrom": {"O73": 2.066, "O115": 2.16, "O239": 2.167, "O119": 2.232, "O109": 2.245}}, {"atom": "O80", "bonds_angstrom": {"H247": 0.962, "Ga1": 1.883, "Ga3": 2.112, "Ga12": 2.164}, "bond_angles_degrees": [85.2, 107.3, 107.3, 110.7, 113.8, 128.7]}], "end": [{"atom": "H246", "bonds_angstrom": {"H247": 0.757}}, {"atom": "H247", "bonds_angstrom": {"H246": 0.757}}, {"atom": "Ga1", "bonds_angstrom": {"O88": 1.747, "O80": 1.75, "O214": 1.79}, "bond_angles_degrees": [104.7, 121.3, 133.8]}, {"atom": "Ga4", "bonds_angstrom": {"O245": 1.802, "O208": 1.856, "O187": 1.868, "O239": 1.917}, "bond_angles_degrees": [86.3, 92.6, 102.3, 102.3, 131.0, 148.1]}, {"atom": "Ga11", "bonds_angstrom": {"O77": 1.798, "O212": 1.871, "O191": 1.885, "O119": 1.967}, "bond_angles_degrees": [85.5, 98.2, 99.1, 99.2, 136.3, 149.1]}, {"atom": "In25", "bonds_angstrom": {"O73": 2.077, "O115": 2.182, "O109": 2.201, "O239": 2.204, "O119": 2.278}}, {"atom": "O80", "bonds_angstrom": {"Ga1": 1.75, "Ga12": 1.971, "Ga3": 1.98}, "bond_angles_degrees": [89.2, 117.8, 142.4]}]}, "near_atoms_in_HSE06_angstrom": {"start": {"H247": [-0.41, -0.92, 1.7], "H246": [1.23, 0.18, 1.63], "O73": [0.01, -1.62, -1.69], "O88": [-2.04, 1.26, 0.08], "In25": [1.29, -2.21, -0.19], "Ga4": [2.11, 1.11, 0.36], "Ga1": [-2.2, 0.68, 1.75], "O239": [2.68, -0.58, -0.5], "O208": [1.0, 2.57, 0.87], "O80": [-1.31, -0.95, 2.04], "Zn46": [0.09, 2.72, -0.92], "O187": [1.9, 1.64, -1.46], "O109": [-0.46, -3.09, 0.91], "O119": [1.87, -2.18, 1.97], "Zn51": [-3.26, 0.24, -1.01], "Ga3": [-2.25, -2.62, 1.15], "Ga14": [2.57, 0.23, -2.47], "O133": [-3.43, -1.64, 0.12], "Ga11": [1.65, -0.5, 3.19], "O214": [-1.72, 2.09, 2.79], "Zn57": [-2.09, 3.28, 1.29], "O245": [3.67, 1.57, 1.23], "O212": [1.63, 1.36, 3.96], "O77": [0.26, -1.11, 4.19], "O115": [2.5, -3.78, -1.05], "Ga12": [-1.26, -2.17, 3.84], "Zn55": [-4.73, -0.76, 1.5], "Ga15": [3.81, -2.34, 2.35], "O191": [3.43, -0.82, 3.56], "O127": [-2.79, -2.84, 2.93], "O215": [-3.72, 0.23, 2.69], "O63": [3.31, 4.5, 0.24], "O111": [2.61, 4.06, 3.03], "O122": [-2.14, -1.28, 5.19], "In30": [3.66, 2.18, 3.17], "In27": [5.39, 2.61, 0.51]}, "top, those over 0.1 Å from the start": {"H247": [0.0, 0.0, 0.0], "H246": [0.28, 0.01, 0.7], "O88": [-2.13, 1.27, 0.2], "Ga4": [2.35, 1.24, 0.21], "Ga1": [-2.0, 0.53, 1.79], "O208": [1.12, 2.48, 0.82], "O80": [-1.43, -1.07, 2.25], "Zn46": [0.16, 2.81, -0.92], "O187": [2.02, 1.7, -1.58], "O109": [-0.38, -3.14, 0.96], "O119": [1.89, -1.98, 2.08], "Ga3": [-2.19, -2.6, 1.24], "Ga11": [1.67, -0.63, 3.48], "O214": [-1.92, 1.93, 2.9], "Zn57": [-2.26, 3.17, 1.3], "O245": [3.77, 1.56, 1.26], "O212": [1.35, 1.14, 3.97], "O77": [0.32, -1.4, 4.39], "Zn55": [-4.6, -0.71, 1.4], "O191": [3.56, -0.63, 3.58], "O127": [-2.85, -3.02, 2.98], "O215": [-4.38, 0.34, 2.93], "O63": [3.49, 4.48, 0.43], "In30": [4.68, 1.33, 3.14], "In27": [5.29, 2.81, 0.49]}, "end, those over 0.1 Å from the start": {"H247": [0.02, -0.05, -0.05], "H246": [0.34, -0.01, 0.64], "Ga4": [2.35, 1.23, 0.2], "Ga1": [-1.79, 0.53, 1.7], "O208": [1.11, 2.46, 0.83], "O80": [-1.4, -1.09, 2.24], "O187": [2.02, 1.69, -1.58], "O109": [-0.38, -3.16, 0.95], "O119": [1.9, -1.99, 2.08], "Ga3": [-2.18, -2.6, 1.24], "Ga14": [2.64, 0.23, -2.55], "Ga11": [1.66, -0.64, 3.49], "O214": [-1.9, 1.89, 2.86], "Zn57": [-2.27, 3.17, 1.3], "O245": [3.77, 1.55, 1.26], "O212": [1.34, 1.13, 3.97], "O77": [0.32, -1.41, 4.4], "Zn55": [-4.57, -0.67, 1.43], "O191": [3.55, -0.64, 3.59], "O127": [-2.85, -2.99, 2.97], "O215": [-4.5, 0.33, 3.0], "O63": [3.48, 4.47, 0.42], "In30": [4.64, 1.35, 3.16], "In27": [5.29, 2.81, 0.49]}}, "other_routes_in_r²SCAN": ["Its top lies 0.11 eV over the given one's."], "run_times": ["r²SCAN relaxation in our DFT code (245 atoms): 64 s on 16 vCPUs (AMD EPYC).", "r²SCAN single point with a search for lower states in our DFT code, 4 runs (245 to 246 atoms): 119 to 403 s each on 16 vCPUs (AMD EPYC, Intel Xeon).", "sketches of the reaction's routes from a model of springs: 4 s on 2 vCPUs (AMD EPYC).", "searches for saddles and their ends with a learned potential, and not DFT (246 atoms): 92 s on one shared H100.", "r²SCAN single point in our DFT code, 4 runs (246 atoms): 69 to 74 s each on 16 vCPUs (AMD EPYC, Intel Xeon).", "r²SCAN relaxation of a reaction's end in our DFT code, 8 runs (246 atoms): 96 to 238 s each on 16 vCPUs (AMD EPYC).", "r²SCAN elastic band in our DFT code, 2 runs (246 atoms): 1,252 to 1,334 s each on 16 vCPUs (AMD EPYC).", "HSE06 relaxation in our DFT code (245 atoms): 499 s on 16 vCPUs (AMD EPYC).", "HSE06 single point with a search for lower states in our DFT code, 4 runs (245 to 246 atoms): 35 to 45 s each on one H200.", "HSE06 relaxation of a reaction's end in our DFT code, 2 runs (246 atoms): 25 to 28 s each on one H200.", "HSE06 elastic band in our DFT code (246 atoms): 122 s on one H200.", "HISS single point with a search for lower states in our DFT code, 4 runs (245 to 246 atoms): 61 to 95 s each on one H200.", "r²SCAN displacements of hydrogen in our DFT code, 3 runs (246 atoms): 400 to 451 s each on 16 vCPUs (AMD EPYC)."]}